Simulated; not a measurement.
{"formula": "WB4", "space_group": "P6_3/mmc", "property": "relaxed structure and ground state", "method": {"name": "AM05", "program": "VASP 6.6.1", "in_general": "The crystal is relaxed with density functional theory in VASP, a plane-wave PAW code, using AM05, a GGA functional, with spin. DFT starts from a learned potential's guess (PET-MAD or PET-OMat) where that lies near the starting structure, and from the starting structure too where the guess goes far. A few collinear magnetic orders are tried wherever a moment survives, and the relaxation keeps the starting symmetry unless such an order lowers it. All this is at 0 K, for perfectly ordered crystals, without zero-point energy, spin–orbit coupling, a Hubbard U or long-range dispersion forces. VASP gives the energies, forces and stresses, and our own optimiser moves the atoms and the cell, with the stress corrected for the finite cutoff.", "caveats": ["Two compounds called WB₄ have this group. This is the stoichiometric one, made under high pressure, and a model of the usual one, which is about WB₄.₂, is calculated apart."]}, "structure": {"cell": {"a": 2.93, "c": 10.948}, "sites": [["W", "2c", "1/3", "2/3", 0.25], ["B", "4f", "1/3", "2/3", 0.0455], ["B", "4f", "1/3", "2/3", 0.6116]], "relaxed_in": "AM05", "starting_structure": "a calculated one from the Open Quantum Materials Database", "before_relaxation": {"space_group": "P6_3/mmc", "cell": {"a": 2.951, "c": 10.999}, "sites": [["W", "2c", "1/3", "2/3", 0.25], ["B", "4f", "1/3", "2/3", 0.0454], ["B", "4f", "1/3", "2/3", 0.6109]]}}, "values": {"volume_Å3_per_atom": 8.14, "density_g_per_cm3": 9.27, "formation_energy_eV_per_atom": -0.278, "band_gap_eV": 0.0, "magnetic_order": "none"}, "notes_on_the_results": {"notes": ["Relaxed WB₄: space group P6_3/mmc, 10 atoms in the primitive cell, 8.14 Å³ per atom, 9.27 g/cm³", "Neighbours: W has 8 B (2 at 2.24 and 6 at 2.27 Å) and 6 W at 2.93 Å. B1 has 7 B (1 at 1.72, 3 at 1.84 and 3 at 1.96 Å) and 1 W at 2.24 Å. B2 has 4 B (1 at 1.72 and 3 at 1.84 Å) and 3 W at 2.27 Å.", "Formation energy: −0.278 eV per atom, from bcc W (space group Im-3m) and α-rhombohedral B (space group R-3m).", "Magnetism: no moments survive from a start with parallel spins.", "Band gap (AM05): none, so it is a metal. Its electrons could fill whole bands, but these overlap the next by at least 0.89 eV. The density of states at the Fermi level, averaged over about 0.1 eV, is 0.10 per eV per atom."]}, "run_times": {"this_calculation": ["The learned potential PET-MAD, first guess at the structure, which DFT may not use (10 atoms): 15 s on 4 vCPUs (AMD EPYC).", "VASP, AM05 single point, 2 runs (10 atoms): 26 s (72 k-points, spin-polarised, light settings) and 50 s (784 k-points) on 16 vCPUs (AMD EPYC).", "The learned potential PET-OMat, finite-difference Hessian to precondition DFT's relaxation, 2 runs (10 atoms): 9 to 10 s each on 4 vCPUs (AMD EPYC).", "VASP, AM05 relaxation, 2 runs (10 atoms): 72 s (300 k-points, 4 steps) and 83 s (784 k-points, 3 steps) on 16 vCPUs (AMD EPYC).", "VASP, AM05 single point with band energies (10 atoms, 676 k-points, bands at 125 k-points): 2.5 min on 16 vCPUs (AMD EPYC).", "Together these used 1.7 vCPU-hours."]}}